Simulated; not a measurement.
{"step": "cyclo[C(CH2CH3)(SiI)CHCHCHCH]* → (EtCp)* + SiI*", "abbreviations": {"EtCp": "ethylcyclopentadienyl, C7H9"}, "face": "CoSi₂(111)", "about": "Part of a network of reactions for the thermal atomic layer deposition of CoSi2 on itself. The slab was cut from the crystal at rev-vdW-DF2's lattice (a = 5.349 Å), and is 10.7 Å thick, with its lowest 50% of atoms held and Si outermost. In rev-vdW-DF2 it had the lowest surface energy of 18 endings of 9 low-index faces that aren't polar, each in its smallest cell, at chemical potentials midway between those of the film's equilibria with its two neighbouring solids. In rev-vdW-DF2's tests of this slab with Cl, CO and an adatom, a finer k-mesh than the energies' moved an energy of adsorption by up to 0.02 eV (1.6%), a wider cell (where the site was the same) by 0.01 eV (1.2%), and more held layers by 0.09 eV (7.5%), where the percentages are of those energies' mean size.", "method": "Plane-wave PAW DFT in our DFT code. rev-vdW-DF2 made the structures and vibrations, from starts that learned potentials proposed, and r²SCAN+rVV10, optB88-vdW and RPBE are single points on those structures. optB88-vdW is close kin to rev-vdW-DF2, so their agreement shows little, and RPBE has no dispersion, so it binds large fragments too weakly. A star marks what is adsorbed. Each fragment is alone in its cell on a clean face, where a film that grows is crowded and rough. Energies are electronic, with no zero-point energy unless they say so. The slab is Co36Si72, with its lowest 54 atoms held, in a cell of 1.12 nm² by 30 Å, with a dipole correction. Its k-mesh is 2×2 shifted for structures and 3×3 shifted for energies, which are extrapolated from a Gaussian smearing of 0.2 eV. Each energy had a search for lower electronic states. rev-vdW-DF2's also tested for a magnet, and the other methods have spin only where it found one. Wavenumbers are with the slab held still, so by the reduced mass the stretch of a bond to one of its atoms is too low, by up to about half where that atom is much the lighter. Reactants and products are each at their lowest found, and apart, from runs that aren't among those timed here. Atoms count as bonded within 1.22 times the sum of their covalent radii plus 0.1 Å, and hollows of different stacking aren't told apart.", "search": "The learned potential PET-MAD began 18 scans and 40 guesses with the bonds half made, and refined the lowest, which it also tried at 24 other places. Another learned potential climbed from 32 copies of the lowest tops. DFT tried 3 of the lowest paths, and a lower one may exist. Moves between sites and conformers are taken to be faster than the step. One calculator jumped between all these structures, which is the likely cause of any warning on its trajectory's energy.", "known_errors": ["Against 15 barriers of small molecules on Ru, Rh, Ir and NiAl, derived from measurements (three are those of functionals that match molecular beams, one of them RPBE), the mean absolute error was 0.41 eV (46% of the mean size) in rev-vdW-DF2, 0.50 (55%) in r²SCAN+rVV10, 0.35 (39%) in optB88-vdW and 0.16 (18%) in RPBE. On average rev-vdW-DF2 put the 7 from the gas 0.56 eV (77%) too low, the 5 splittings on the surface 0.29 eV (31%) too low and the 3 recombinations 0.28 eV (22%) too high. In rev-vdW-DF2, 29 differences between them of over 0.2 eV (0.87 on average) were 58% off, and 86% had the right sign. So rev-vdW-DF2 missed our pass mark (0.2 eV and 25%, with differences under 50% off and 85% right in sign). RPBE met it. Trends between faces are barely tested. No measured case had a halogen, a precursor or a large ligand, or was on Mo or a silicide.", "A random 162 steps were searched again on PET-MAD alone, about three times as hard and from another seed. In rev-vdW-DF2 its top was over 0.1 eV lower (about 14% of a typical barrier) in 24, and that much higher in 11. Only 10 of the lower ones were converged saddles that lead to the products, and those were at most 0.5 eV lower.", "As a test of the program alone, VASP made r²SCAN+rVV10 single points on the same structures for 1099 steps of smaller fragments without spin. Its barriers differed from our DFT code's by a mean 0.004 eV (0.6% of their mean size), and by at most 0.03."], "outcome": "The top is a saddle that was converged on DFT's forces, with a negative curvature along its mode. DFT relaxations from its two sides gave the structures before and after it. Those could stop at 0.05 eV/Å, so either may be a shelf and no true minimum.", "top_above_the_reactants_eV": {"rev-vdW-DF2": 0.86, "r²SCAN+rVV10": 1.02, "optB88-vdW": 0.85, "RPBE": 0.54, "range": "0.48 eV, 59% of their mean size (0.17 eV without RPBE)"}, "reaction_energy_eV": {"rev-vdW-DF2": -0.21, "r²SCAN+rVV10": -0.51, "optB88-vdW": 0.02, "RPBE": -0.58, "range": "0.60 eV, 182% of their mean size (0.53 eV without RPBE)", "signs": "too near zero to tell"}, "rates": {"about": "By transition-state theory, at kT/h over the highest in free energy of the top and the two sides, with no tunnelling, diffusion or count of equivalent paths. Where two fragments meet, a constant is per site, and is to be multiplied by both coverages. The adsorbate's atoms vibrate harmonically on a rigid slab, with imaginary modes and those under 50 cm⁻¹ raised to that, which understates the entropy of what is loosely bound.", "°C": [200, 300, 400], "forward": {"rev-vdW-DF2_zero_point_change_to_the_top_eV": -0.03, "rev-vdW-DF2_prefactor_over_the_top_at_300_°C_per_s": "1.5e+14", "log10_rate_constant_per_s": {"rev-vdW-DF2": [5.2, 6.9, 8.0], "r²SCAN+rVV10": [3.5, 5.5, 6.8], "optB88-vdW": [5.3, 6.9, 8.1], "RPBE": [8.6, 9.6, 10.4], "range": [5.1, 4.1, 3.6], "range_without_RPBE": [1.8, 1.4, 1.3]}}, "backward": {"rev-vdW-DF2_zero_point_change_to_the_top_eV": -0.02, "rev-vdW-DF2_prefactor_over_the_top_at_300_°C_per_s": "2.2e+13", "log10_rate_constant_per_s": {"rev-vdW-DF2": [2.1, 4.1, 5.5], "r²SCAN+rVV10": [-2.9, 0.0, 2.0], "optB88-vdW": [4.6, 6.2, 7.3], "RPBE": [1.5, 3.6, 5.1], "range": [7.5, 6.2, 5.3], "range_without_RPBE": [7.5, 6.2, 5.3]}}}, "in_rev-vdW-DF2": {"apart": {"cyclo[C(CH2CH3)(SiI)CHCHCHCH]*": "Si to 1 Co and 1 Si; C to 1 Si (×2)", "(EtCp)*": "C to 1 Si; C to 1 Co and 1 Si (×2)", "SiI*": "Si to 3 Co and 4 Si"}, "along_the_path": {"before": {"eV_against_the_top_on_the_structures_mesh": -0.47, "parting_C8–Si9_Å": 2.02, "bonded": "Si to 1 Co and 2 Si; C to 1 Si"}, "top": {"eV_against_the_top_on_the_structures_mesh": 0.0, "parting_C8–Si9_Å": 2.43, "bonded": "Si to 1 Co and 2 Si; I to 1 Si; C to 1 Si"}, "after": {"eV_against_the_top_on_the_structures_mesh": -0.35, "parting_C8–Si9_Å": 3.42, "bonded": "Si to 1 Co and 2 Si; I to 1 Si; C to 1 Si"}}, "at_the_top": {"bonds_to_the_slab_Å": {"Si9–Co(s)": [2.34], "Si9–Si(s)": [2.43, 2.44], "I10–Si(s)": [3.12], "C13–Si(s)": [2.12]}, "own_bonds_Å": {"C1–C5": 1.54, "C5–C8": 1.52, "Si9–I10": 2.6, "C8–C11": 1.43, "C11–C13": 1.43, "C13–C15": 1.48, "C8–C17": 1.47, "C15–C17": 1.36}, "bader_charge_e": -0.26, "bader_charges_e": {"C1": 0.03, "C5": 0.06, "C8": -0.14, "Si9": 0.47, "I10": -0.38, "C11": -0.05, "C13": -0.38, "C15": -0.04, "C17": -0.04}, "work_function_eV": {"clean": 5.15, "with_it": 4.37}, "d_band_centre_of_the_bonded_atoms_when_clean_eV": -1.26, "largest_move_of_a_slab_atom_Å": 0.09, "wavenumbers_cm-1": "185i 23 35 44 65 76 85 103 133 148 183 218 223 238 316 334 367 559 576 603 722 750 778 791 833 872 893 946 980 999 1031 1040 1065 1182 1198 1253 1291 1306 1322 1358 1383 1427 1442 1453 1501 2938 2946 2988 3015 3018 3056 3102 3124 3126", "structure_Å": "C1 0.00 0.00 5.48; H2 0.03 1.03 5.85; H3 0.29 -0.67 6.30; H4 -1.04 -0.22 5.20; C5 0.95 -0.18 4.28; H6 0.89 -1.22 3.91; H7 1.98 -0.01 4.62; C8 0.60 0.79 3.17; Si9 2.19 0.02 1.50; I10 4.17 -0.79 2.97; C11 -0.67 0.69 2.54; H12 -1.25 -0.23 2.43; C13 -1.13 2.00 2.16; H14 -2.20 2.23 2.19; C15 -0.13 2.94 2.68; H16 -0.20 4.02 2.58; C17 0.88 2.24 3.27; H18 1.78 2.65 3.71; Co(s) 2.84 -0.35 -0.72; Si(s) 0.89 -1.47 0.07; Si(s) 2.81 1.89 0.07; Si(s) 4.72 -1.43 -0.04; Si(s) -0.98 1.87 0.05"}}, "run_times": ["a search for a fragment's poses with the learned potential PET-MAD (126 atoms): 1,304 s on 16 vCPUs (AMD EPYC).", "a search for a step's saddles with the learned potential PET-MAD (126 atoms): 4,141 s on 16 vCPUs (Intel Xeon).", "rev-vdW-DF2 search for a saddle and its ends in our DFT code, with the learned potential PET-MAD choosing the steps, 2 runs (126 atoms): 2,130 to 3,546 s each on 16 vCPUs (Intel Xeon).", "rev-vdW-DF2 relaxation of a slab in our DFT code (108 atoms): 32 s on 16 vCPUs (AMD EPYC).", "rev-vdW-DF2 single point on a slab in our DFT code, with a search for lower electronic states, 3 runs (108 to 126 atoms): 27 to 1,003 s each on 16 vCPUs (AMD EPYC, Intel Xeon).", "r²SCAN+rVV10 single point on a slab in our DFT code, with a search for lower electronic states, 2 runs (108 to 126 atoms): 159 to 247 s each on 16 vCPUs (AMD EPYC).", "optB88-vdW single point on a slab in our DFT code, with a search for lower electronic states, 2 runs (108 to 126 atoms): 43 to 201 s each on 16 vCPUs (AMD EPYC, Intel Xeon).", "RPBE single point on a slab in our DFT code, with a search for lower electronic states, 2 runs (108 to 126 atoms): 38 to 62 s each on 16 vCPUs (AMD EPYC, Intel Xeon).", "searches for saddles and their ends with a learned potential, and not DFT (126 atoms): 34 s on one shared H100.", "rev-vdW-DF2 force constants of an adsorbate by finite differences in our DFT code, 3 runs (126 atoms): 696 to 914 s each on 16 vCPUs (AMD EPYC, Intel Xeon)."]}